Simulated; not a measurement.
{"material": "amorphous B₀.₆Sc₀.₄O₁.₅ on 4H-SiC", "family": "amorphous insulators on GaN and silicon carbide", "design": {"channel": "4H-SiC", "host": "B", "guest": "Sc", "share": 0.4, "nitrogen": 0}, "what": "one periodic stack of amorphous B₀.₆Sc₀.₄O₁.₅ and 4H-SiC(0001), with two interfaces", "formula": "Sc18B26C120H24O78Si120", "method": "Quenched from the melt with the learned potential PET-MAD, and partly relaxed in r²SCAN with the channel's inner planes held. The barriers use this stack's line-up, HSE06 edges for the channel, and dielectric-dependent PBE0 edges for the vibrating glass. The channel is two mirrored halves, whose backs are capped with hydrogen and face each other across a gap.", "check_against_measurements": {"summary": "Barriers for holes were compared with 18 photoemission values from three groups, mostly of simple oxides on GaN. A change of insulator within one group's values was 0.63 eV off, against 1.03 eV for predicting no change, but among the metal oxides alone it was hardly better than predicting no change. Barriers for electrons failed the same check (1.6 eV off, no better than no change), and oxynitrides, the interface's own dipole and the other properties are unchecked.", "properties": {"barrier for holes": {"bar": "missed, with an error in a change of 0.63 eV, where 0.5 was allowed and predicting no change gives 1.03", "least_change_taken_as_resolved": "0.65 eV"}}, "failed": {"barrier for electrons": "an error in a change of 1.63 eV, against a bar of 0.50 and 1.60 for predicting no change"}}, "known_limit": "Against 12 measured cases on GaN and SiC, ten of this method's conduction edges were within about 0.8 eV, as often high as low. MgO's was about 3 eV too low, and that of an oxide of Al and Ti 1.5 eV too high. So a change in the barrier for electrons between insulators was no better than predicting none.", "caveats": ["By our own rule, a cell is partly crystallised if its cations' strongest Bragg peak is over half a perfect crystal's. Glassy ones have 0.15 to 0.4 of it, and some lie between.", "The hybrid's gaps of these glasses can miss those of real films by about 2 eV either way. Silica's is 9.9 eV against a measured 8.9 (Afanas'ev and Stesmans, 2000), and MgO's barriers on GaN are 2.3 eV for holes and 0.1 for electrons, against a measured 1.2 and 2.8 (Supardan and colleagues, 2019)."], "quench_ps": 13.8, "partly_crystallised": false, "strongest_bragg_peak_of_the_cations": 0.182, "barriers_ev": {"electrons": 1.564, "holes": 3.054}, "r2scan_gap_at_one_k_point_ev": 2.732, "largest_force_left_ev_angstrom": 0.043, "structure_from_learned_potential": {"lattice_angstrom": [[9.228, 5.328, 0.0], [-9.228, 5.328, 0.0], [0.0, 0.0, 44.811]], "sites_fractional": [["Si", 0.9989, 0.5012, 0.6116], ["Si", 0.1671, 0.8375, 0.6103], ["Si", 0.0042, 1.0, 0.6087], ["Si", 0.1641, 0.3354, 0.6124], ["Si", 0.3346, 0.6682, 0.612], ["Si", 0.3376, 0.1727, 0.6114], ["Si", 0.4952, 0.4937, 0.6121], ["Si", 0.67, 0.8303, 0.6117], ["Si", 0.5103, 0.0013, 0.6129], ["Si", 0.6692, 0.3371, 0.61], ["Si", 0.8363, 0.6672, 0.6116], ["Si", 0.8329, 0.165, 0.6118], ["C", 0.1676, 0.6694, 0.5981], ["C", 0.34, 0.0037, 0.5994], ["C", 0.1694, 0.1698, 0.5975], ["C", 0.3324, 0.5001, 0.5978], ["C", 0.5035, 0.8337, 0.5977], ["C", 0.5016, 0.3338, 0.5966], ["C", 0.6652, 0.6617, 0.5985], ["C", 0.8356, 0.9995, 0.5975], ["C", 0.6689, 0.1683, 0.5976], ["C", 0.8351, 0.5019, 0.5967], ["C", 0.0008, 0.8333, 0.5957], ["C", 0.9979, 0.3328, 0.5977], ["Si", 0.1667, 0.667, 0.5556], ["Si", 0.3352, 0.0009, 0.556], ["Si", 0.1674, 0.1678, 0.5553], ["Si", 0.3332, 0.5001, 0.5557], ["Si", 0.5005, 0.8333, 0.5557], ["Si", 0.5001, 0.3336, 0.555], ["Si", 0.6658, 0.6653, 0.5559], ["Si", 0.8335, 1.0, 0.5553], ["Si", 0.6669, 0.1668, 0.5554], ["Si", 0.8337, 0.5005, 0.5551], ["Si", 0.9998, 0.8328, 0.5545], ["Si", 0.9994, 0.3331, 0.5556], ["C", 0.1667, 0.5, 0.5414], ["C", 0.3333, 0.8333, 0.5414], ["C", 0.1667, 1.0, 0.5414], ["C", 0.3333, 0.3333, 0.5414], ["C", 0.5, 0.6667, 0.5414], ["C", 0.5, 0.1667, 0.5414], ["C", 0.6667, 0.5, 0.5414], ["C", 0.8333, 0.8333, 0.5414], ["C", 0.6667, 1.0, 0.5414], ["C", 0.8333, 0.3333, 0.5414], ["C", 0.0, 0.6667, 0.5414], ["C", 0.0, 0.1667, 0.5414], ["Si", 0.1667, 0.5, 0.4992], ["Si", 0.3333, 0.8333, 0.4992], ["Si", 0.1667, 1.0, 0.4992], ["Si", 0.3333, 0.3333, 0.4992], ["Si", 0.5, 0.6667, 0.4992], ["Si", 0.5, 0.1667, 0.4992], ["Si", 0.6667, 0.5, 0.4992], ["Si", 0.8333, 0.8333, 0.4992], ["Si", 0.6667, 1.0, 0.4992], ["Si", 0.8333, 0.3333, 0.4992], ["Si", 0.0, 0.6667, 0.4992], ["Si", 0.0, 0.1667, 0.4992], ["C", 0.1667, 0.6667, 0.4851], ["C", 0.3333, 0.0, 0.4851], ["C", 0.1667, 0.1667, 0.4851], ["C", 0.3333, 0.5, 0.4851], ["C", 0.5, 0.8333, 0.4851], ["C", 0.5, 0.3333, 0.4851], ["C", 0.6667, 0.6667, 0.4851], ["C", 0.8333, 0.0, 0.4851], ["C", 0.6667, 0.1667, 0.4851], ["C", 0.8333, 0.5, 0.4851], ["C", 0.0, 0.8333, 0.4851], ["C", 0.0, 0.3333, 0.4851], ["Si", 0.1667, 0.6667, 0.443], ["Si", 0.3333, 0.0, 0.443], ["Si", 0.1667, 0.1667, 0.443], ["Si", 0.3333, 0.5, 0.443], ["Si", 0.5, 0.8333, 0.443], ["Si", 0.5, 0.3333, 0.443], ["Si", 0.6667, 0.6667, 0.443], ["Si", 0.8333, 0.0, 0.443], ["Si", 0.6667, 0.1667, 0.443], ["Si", 0.8333, 0.5, 0.443], ["Si", 0.0, 0.8333, 0.443], ["Si", 0.0, 0.3333, 0.443], ["C", 1.0, 0.5, 0.4291], ["C", 0.1667, 0.8333, 0.4291], ["C", 0.0, 0.0, 0.4291], ["C", 0.1667, 0.3333, 0.4291], ["C", 0.3333, 0.6667, 0.4291], ["C", 0.3333, 0.1667, 0.4291], ["C", 0.5, 0.5, 0.4291], ["C", 0.6667, 0.8333, 0.4291], ["C", 0.5, 1.0, 0.4291], ["C", 0.6667, 0.3333, 0.4291], ["C", 0.8333, 0.6667, 0.4291], ["C", 0.8333, 0.1667, 0.4291], ["Si", 1.0, 0.5, 0.3868], ["Si", 0.1667, 0.8333, 0.3868], ["Si", 0.0, 0.0, 0.3868], ["Si", 0.1667, 0.3333, 0.3868], ["Si", 0.3333, 0.6667, 0.3868], ["Si", 0.3333, 0.1667, 0.3868], ["Si", 0.5, 0.5, 0.3868], ["Si", 0.6667, 0.8333, 0.3868], ["Si", 0.5, 1.0, 0.3868], ["Si", 0.6667, 0.3333, 0.3868], ["Si", 0.8333, 0.6667, 0.3868], ["Si", 0.8333, 0.1667, 0.3868], ["C", 0.1667, 0.6667, 0.3727], ["C", 0.3333, 0.0, 0.3727], ["C", 0.1667, 0.1667, 0.3727], ["C", 0.3333, 0.5, 0.3727], ["C", 0.5, 0.8333, 0.3727], ["C", 0.5, 0.3333, 0.3727], ["C", 0.6667, 0.6667, 0.3727], ["C", 0.8333, 0.0, 0.3727], ["C", 0.6667, 0.1667, 0.3727], ["C", 0.8333, 0.5, 0.3727], ["C", 0.0, 0.8333, 0.3727], ["C", 0.0, 0.3333, 0.3727], ["H", 0.1667, 0.6667, 0.3488], ["H", 0.3333, 0.0, 0.3488], ["H", 0.1667, 0.1667, 0.3488], ["H", 0.3333, 0.5, 0.3488], ["H", 0.5, 0.8333, 0.3488], ["H", 0.5, 0.3333, 0.3488], ["H", 0.6667, 0.6667, 0.3488], ["H", 0.8333, 0.0, 0.3488], ["H", 0.6667, 0.1667, 0.3488], ["H", 0.8333, 0.5, 0.3488], ["H", 0.0, 0.8333, 0.3488], ["H", 0.0, 0.3333, 0.3488], ["Si", 0.0, 0.5006, 0.9994], ["Si", 0.1659, 0.8341, 0.003], ["Si", 0.9957, 0.999, 0.9995], ["Si", 0.1647, 0.3332, 0.9983], ["Si", 0.3305, 0.67, 0.9978], ["Si", 0.33, 0.1667, 0.0001], ["Si", 0.5009, 0.4985, 0.9999], ["Si", 0.6624, 0.8331, 0.0005], ["Si", 0.4969, 0.0012, 0.9998], ["Si", 0.6618, 0.3359, 0.9994], ["Si", 0.8339, 0.6687, 0.0007], ["Si", 0.8324, 0.1661, 0.9986], ["C", 0.1646, 0.6654, 0.0146], ["C", 0.3332, 0.0022, 0.015], ["C", 0.1632, 0.1666, 0.0136], ["C", 0.3336, 0.502, 0.0119], ["C", 0.4962, 0.8342, 0.0137], ["C", 0.497, 0.3323, 0.0147], ["C", 0.6655, 0.6666, 0.014], ["C", 0.8308, 0.0004, 0.0139], ["C", 0.6658, 0.1692, 0.0124], ["C", 0.8319, 0.4997, 0.0133], ["C", 0.998, 0.8347, 0.0149], ["C", 0.9981, 0.3332, 0.0134], ["Si", 0.1664, 0.6659, 0.0563], ["Si", 0.3338, 0.0007, 0.0566], ["Si", 0.1658, 0.1668, 0.0558], ["Si", 0.3333, 0.5004, 0.0551], ["Si", 0.4988, 0.8333, 0.0558], ["Si", 0.4994, 0.333, 0.0563], ["Si", 0.6664, 0.6666, 0.0561], ["Si", 0.8333, 0.0005, 0.0559], ["Si", 0.6668, 0.1673, 0.0555], ["Si", 0.8332, 0.4997, 0.0559], ["Si", 0.9993, 0.8337, 0.0566], ["Si", 0.9997, 0.3331, 0.0556], ["C", 0.1667, 0.5, 0.0701], ["C", 0.3333, 0.8333, 0.0701], ["C", 0.1667, 1.0, 0.0701], ["C", 0.3333, 0.3333, 0.0701], ["C", 0.5, 0.6667, 0.0701], ["C", 0.5, 0.1667, 0.0701], ["C", 0.6667, 0.5, 0.0701], ["C", 0.8333, 0.8333, 0.0701], ["C", 0.6667, 1.0, 0.0701], ["C", 0.8333, 0.3333, 0.0701], ["C", 0.0, 0.6667, 0.0701], ["C", 0.0, 0.1667, 0.0701], ["Si", 0.1667, 0.5, 0.1124], ["Si", 0.3333, 0.8333, 0.1124], ["Si", 0.1667, 1.0, 0.1124], ["Si", 0.3333, 0.3333, 0.1124], ["Si", 0.5, 0.6667, 0.1124], ["Si", 0.5, 0.1667, 0.1124], ["Si", 0.6667, 0.5, 0.1124], ["Si", 0.8333, 0.8333, 0.1124], ["Si", 0.6667, 1.0, 0.1124], ["Si", 0.8333, 0.3333, 0.1124], ["Si", 0.0, 0.6667, 0.1124], ["Si", 0.0, 0.1667, 0.1124], ["C", 0.1667, 0.6667, 0.1265], ["C", 0.3333, 0.0, 0.1265], ["C", 0.1667, 0.1667, 0.1265], ["C", 0.3333, 0.5, 0.1265], ["C", 0.5, 0.8333, 0.1265], ["C", 0.5, 0.3333, 0.1265], ["C", 0.6667, 0.6667, 0.1265], ["C", 0.8333, 0.0, 0.1265], ["C", 0.6667, 0.1667, 0.1265], ["C", 0.8333, 0.5, 0.1265], ["C", 0.0, 0.8333, 0.1265], ["C", 0.0, 0.3333, 0.1265], ["Si", 0.1667, 0.6667, 0.1686], ["Si", 0.3333, 0.0, 0.1686], ["Si", 0.1667, 0.1667, 0.1686], ["Si", 0.3333, 0.5, 0.1686], ["Si", 0.5, 0.8333, 0.1686], ["Si", 0.5, 0.3333, 0.1686], ["Si", 0.6667, 0.6667, 0.1686], ["Si", 0.8333, 0.0, 0.1686], ["Si", 0.6667, 0.1667, 0.1686], ["Si", 0.8333, 0.5, 0.1686], ["Si", 0.0, 0.8333, 0.1686], ["Si", 0.0, 0.3333, 0.1686], ["C", 1.0, 0.5, 0.1825], ["C", 0.1667, 0.8333, 0.1825], ["C", 0.0, 0.0, 0.1825], ["C", 0.1667, 0.3333, 0.1825], ["C", 0.3333, 0.6667, 0.1825], ["C", 0.3333, 0.1667, 0.1825], ["C", 0.5, 0.5, 0.1825], ["C", 0.6667, 0.8333, 0.1825], ["C", 0.5, 1.0, 0.1825], ["C", 0.6667, 0.3333, 0.1825], ["C", 0.8333, 0.6667, 0.1825], ["C", 0.8333, 0.1667, 0.1825], ["Si", 1.0, 0.5, 0.2248], ["Si", 0.1667, 0.8333, 0.2248], ["Si", 0.0, 0.0, 0.2248], ["Si", 0.1667, 0.3333, 0.2248], ["Si", 0.3333, 0.6667, 0.2248], ["Si", 0.3333, 0.1667, 0.2248], ["Si", 0.5, 0.5, 0.2248], ["Si", 0.6667, 0.8333, 0.2248], ["Si", 0.5, 1.0, 0.2248], ["Si", 0.6667, 0.3333, 0.2248], ["Si", 0.8333, 0.6667, 0.2248], ["Si", 0.8333, 0.1667, 0.2248], ["C", 0.1667, 0.6667, 0.2388], ["C", 0.3333, 0.0, 0.2388], ["C", 0.1667, 0.1667, 0.2388], ["C", 0.3333, 0.5, 0.2388], ["C", 0.5, 0.8333, 0.2388], ["C", 0.5, 0.3333, 0.2388], ["C", 0.6667, 0.6667, 0.2388], ["C", 0.8333, 0.0, 0.2388], ["C", 0.6667, 0.1667, 0.2388], ["C", 0.8333, 0.5, 0.2388], ["C", 0.0, 0.8333, 0.2388], ["C", 0.0, 0.3333, 0.2388], ["H", 0.1667, 0.6667, 0.2627], ["H", 0.3333, 0.0, 0.2627], ["H", 0.1667, 0.1667, 0.2627], ["H", 0.3333, 0.5, 0.2627], ["H", 0.5, 0.8333, 0.2627], ["H", 0.5, 0.3333, 0.2627], ["H", 0.6667, 0.6667, 0.2627], ["H", 0.8333, 0.0, 0.2627], ["H", 0.6667, 0.1667, 0.2627], ["H", 0.8333, 0.5, 0.2627], ["H", 0.0, 0.8333, 0.2627], ["H", 0.0, 0.3333, 0.2627], ["Sc", 0.0975, 0.4474, 0.6769], ["O", 0.7376, 0.3184, 0.8465], ["O", 0.1662, 0.8379, 0.9669], ["O", 0.17, 0.302, 0.7389], ["Sc", 0.5055, 0.795, 0.6755], ["O", 0.5915, 0.4382, 0.9177], ["O", 0.9454, 0.1381, 0.9106], ["O", 0.8388, 0.163, 0.9617], ["O", 0.7976, 0.7719, 0.9209], ["O", 0.6467, 0.351, 0.9625], ["Sc", 0.628, 0.6384, 0.8927], ["B", 0.0934, 0.9291, 0.661], ["O", 0.474, 0.9069, 0.867], ["O", 0.9729, 0.3384, 0.8459], ["B", 0.9812, 0.7849, 0.7959], ["O", 0.4038, 0.5551, 0.77], ["B", 0.2519, 0.8638, 0.7808], ["O", 0.1533, 0.3408, 0.6484], ["B", 0.2402, 0.6738, 0.7066], ["O", 0.496, 0.0088, 0.9633], ["O", 0.8551, 0.6785, 0.6473], ["O", 0.8074, 0.7615, 0.7043], ["O", 0.3392, 0.9443, 0.9201], ["B", 0.3346, 0.9077, 0.7273], ["O", 0.3565, 0.3203, 0.6932], ["B", 0.8796, 0.7311, 0.9374], ["O", 0.6689, 0.3506, 0.6461], ["O", 0.2987, 0.8383, 0.7546], ["O", 0.6485, 0.8939, 0.7827], ["O", 0.6228, 0.8228, 0.8896], ["B", 0.3874, 0.3277, 0.6634], ["O", 0.7927, 0.4494, 0.693], ["B", 0.4223, 0.1103, 0.8074], ["O", 0.8899, 0.0409, 0.7633], ["Sc", 0.1403, 0.3195, 0.8476], ["B", 0.6707, 0.6798, 0.7157], ["O", 0.1552, 0.3317, 0.962], ["O", 0.5496, 0.6631, 0.7011], ["O", 0.9314, 0.7186, 0.8225], ["B", 0.7488, 0.0174, 0.7676], ["O", 0.0787, 0.0135, 0.902], ["O", 0.3918, 0.2869, 0.7546], ["O", 0.1078, 0.8054, 0.7851], ["B", 0.1912, 0.0825, 0.8308], ["O", 0.7944, 0.6966, 0.8636], ["O", 0.9764, 0.3187, 0.7135], ["Sc", 0.0085, 0.3296, 0.9373], ["O", 0.5789, 0.9811, 0.9165], ["O", 0.2509, 0.4223, 0.8093], ["O", 0.6901, 0.9896, 0.6897], ["B", 0.0473, 0.2447, 0.7206], ["O", 0.8372, 0.6658, 0.9643], ["B", 0.6845, 0.0854, 0.6675], ["O", 0.3175, 0.6817, 0.9617], ["O", 0.6385, 0.6083, 0.7423], ["Sc", 0.1728, 0.9995, 0.9418], ["O", 0.9903, 0.987, 0.9626], ["Sc", 0.7857, 0.9607, 0.9346], ["Sc", 0.1652, 0.6872, 0.9377], ["B", 0.9662, 0.9716, 0.7674], ["O", 0.7192, 0.1112, 0.7545], ["O", 0.0015, 0.7485, 0.923], ["O", 0.9954, 0.5032, 0.6476], ["O", 0.1094, 0.0425, 0.7602], ["Sc", 0.0079, 0.8169, 0.879], ["O", 0.1577, 0.8621, 0.6467], ["B", 0.4882, 0.3576, 0.8938], ["O", 0.6252, 0.3256, 0.7416], ["O", 0.4685, 0.4583, 0.6484], ["O", 0.1798, 0.9817, 0.8508], ["O", 0.0944, 0.5156, 0.9056], ["B", 0.4682, 0.9787, 0.9343], ["O", 0.2742, 0.5656, 0.7063], ["B", 0.6537, 0.1818, 0.8355], ["O", 0.0172, 0.9897, 0.6461], ["Sc", 0.7604, 0.268, 0.7272], ["O", 0.3066, 0.1436, 0.8106], ["O", 0.0097, 0.5026, 0.9623], ["O", 0.428, 0.6811, 0.814], ["Sc", 0.5159, 0.8996, 0.82], ["O", 0.3216, 0.1602, 0.9639], ["B", 0.8834, 0.3876, 0.8533], ["O", 0.0762, 0.9192, 0.6905], ["B", 0.0631, 0.5873, 0.884], ["O", 0.5452, 0.0009, 0.6494], ["B", 0.3545, 0.5552, 0.7986], ["O", 0.4996, 0.1302, 0.8356], ["O", 0.6824, 0.2043, 0.684], ["O", 0.3389, 0.196, 0.6482], ["B", 0.0655, 0.1379, 0.8992], ["O", 0.9359, 0.5191, 0.8676], ["Sc", 0.9314, 0.6623, 0.6855], ["O", 0.6795, 0.8278, 0.6478], ["O", 0.1698, 0.2585, 0.8861], ["B", 0.5828, 0.4199, 0.9488], ["B", 0.5116, 0.2656, 0.7599], ["O", 0.6752, 0.6183, 0.816], ["O", 0.6944, 0.0891, 0.8261], ["B", 0.7171, 0.3409, 0.6734], ["Sc", 0.8568, 0.951, 0.6808], ["O", 0.3556, 0.8194, 0.7063], ["O", 0.019, 0.1216, 0.7052], ["O", 0.0996, 0.135, 0.8248], ["O", 0.5181, 0.4862, 0.9633], ["O", 0.8163, 0.1455, 0.6484], ["Sc", 0.3995, 0.4799, 0.7269], ["O", 0.3382, 0.6742, 0.6481], ["O", 0.8987, 0.8329, 0.7802], ["O", 0.6584, 0.836, 0.9647], ["O", 0.1025, 0.639, 0.7007], ["O", 0.1463, 0.7349, 0.8807], ["B", 0.7906, 0.6707, 0.8336], ["Sc", 0.2158, 0.1193, 0.7179], ["Sc", 0.2203, 0.2465, 0.7812], ["O", 0.5127, 0.1851, 0.7837], ["O", 0.4745, 0.4512, 0.8756], ["O", 0.4316, 0.2135, 0.8916], ["Sc", 0.6226, 0.6925, 0.7817], ["B", 0.5539, 0.899, 0.89], ["O", 0.342, 0.0317, 0.7208], ["Sc", 0.3651, 0.0233, 0.8754], ["O", 0.3534, 0.9408, 0.8028]]}, "structure_after_r2scan": {"lattice_angstrom": [[9.228, 5.328, 0.0], [-9.228, 5.328, 0.0], [0.0, 0.0, 44.811]], "sites_fractional": [["Si", 0.9984, 0.5012, 0.6117], ["Si", 0.1661, 0.8356, 0.6102], ["Si", 0.0041, 0.999, 0.6089], ["Si", 0.1639, 0.3345, 0.6124], ["Si", 0.3337, 0.6666, 0.6122], ["Si", 0.3367, 0.1713, 0.6114], ["Si", 0.4948, 0.4926, 0.612], ["Si", 0.6697, 0.8293, 0.6116], ["Si", 0.509, 0.0002, 0.6129], ["Si", 0.6686, 0.3361, 0.6102], ["Si", 0.8352, 0.6663, 0.6113], ["Si", 0.8321, 0.1643, 0.6119], ["C", 0.1673, 0.6683, 0.5981], ["C", 0.3389, 0.0022, 0.5995], ["C", 0.1687, 0.1689, 0.5976], ["C", 0.3322, 0.4994, 0.5979], ["C", 0.5026, 0.8326, 0.598], ["C", 0.5014, 0.3328, 0.5967], ["C", 0.6645, 0.661, 0.5984], ["C", 0.8357, 0.9991, 0.5978], ["C", 0.6682, 0.1677, 0.5977], ["C", 0.8343, 0.5007, 0.5969], ["C", 0.0003, 0.8326, 0.5957], ["C", 0.9976, 0.3326, 0.5981], ["Si", 0.1666, 0.6668, 0.5556], ["Si", 0.3351, 0.0007, 0.556], ["Si", 0.1672, 0.1676, 0.5553], ["Si", 0.3331, 0.4999, 0.5558], ["Si", 0.5003, 0.833, 0.5557], ["Si", 0.5001, 0.3334, 0.555], ["Si", 0.6656, 0.6649, 0.5558], ["Si", 0.8337, 0.9999, 0.5554], ["Si", 0.6669, 0.1667, 0.5555], ["Si", 0.8336, 0.5002, 0.5552], ["Si", 0.9996, 0.8326, 0.5545], ["Si", 0.9992, 0.333, 0.5557], ["C", 0.1667, 0.5, 0.5414], ["C", 0.3333, 0.8333, 0.5414], ["C", 0.1667, 1.0, 0.5414], ["C", 0.3333, 0.3333, 0.5414], ["C", 0.5, 0.6667, 0.5414], ["C", 0.5, 0.1667, 0.5414], ["C", 0.6667, 0.5, 0.5414], ["C", 0.8333, 0.8333, 0.5414], ["C", 0.6667, 1.0, 0.5414], ["C", 0.8333, 0.3333, 0.5414], ["C", 0.0, 0.6667, 0.5414], ["C", 0.0, 0.1667, 0.5414], ["Si", 0.1667, 0.5, 0.4992], ["Si", 0.3333, 0.8333, 0.4992], ["Si", 0.1667, 1.0, 0.4992], ["Si", 0.3333, 0.3333, 0.4992], ["Si", 0.5, 0.6667, 0.4992], ["Si", 0.5, 0.1667, 0.4992], ["Si", 0.6667, 0.5, 0.4992], ["Si", 0.8333, 0.8333, 0.4992], ["Si", 0.6667, 1.0, 0.4992], ["Si", 0.8333, 0.3333, 0.4992], ["Si", 0.0, 0.6667, 0.4992], ["Si", 0.0, 0.1667, 0.4992], ["C", 0.1667, 0.6667, 0.4851], ["C", 0.3333, 0.0, 0.4851], ["C", 0.1667, 0.1667, 0.4851], ["C", 0.3333, 0.5, 0.4851], ["C", 0.5, 0.8333, 0.4851], ["C", 0.5, 0.3333, 0.4851], ["C", 0.6667, 0.6667, 0.4851], ["C", 0.8333, 0.0, 0.4851], ["C", 0.6667, 0.1667, 0.4851], ["C", 0.8333, 0.5, 0.4851], ["C", 0.0, 0.8333, 0.4851], ["C", 0.0, 0.3333, 0.4851], ["Si", 0.1667, 0.6667, 0.443], ["Si", 0.3333, 0.0, 0.443], ["Si", 0.1667, 0.1667, 0.443], ["Si", 0.3333, 0.5, 0.443], ["Si", 0.5, 0.8333, 0.443], ["Si", 0.5, 0.3333, 0.443], ["Si", 0.6667, 0.6667, 0.443], ["Si", 0.8333, 0.0, 0.443], ["Si", 0.6667, 0.1667, 0.443], ["Si", 0.8333, 0.5, 0.443], ["Si", 0.0, 0.8333, 0.443], ["Si", 0.0, 0.3333, 0.443], ["C", 1.0, 0.5, 0.4291], ["C", 0.1667, 0.8333, 0.4291], ["C", 0.0, 0.0, 0.4291], ["C", 0.1667, 0.3333, 0.4291], ["C", 0.3333, 0.6667, 0.4291], ["C", 0.3333, 0.1667, 0.4291], ["C", 0.5, 0.5, 0.4291], ["C", 0.6667, 0.8333, 0.4291], ["C", 0.5, 1.0, 0.4291], ["C", 0.6667, 0.3333, 0.4291], ["C", 0.8333, 0.6667, 0.4291], ["C", 0.8333, 0.1667, 0.4291], ["Si", 1.0, 0.5, 0.3868], ["Si", 0.1667, 0.8333, 0.3868], ["Si", 0.0, 0.0, 0.3868], ["Si", 0.1667, 0.3333, 0.3868], ["Si", 0.3333, 0.6667, 0.3868], ["Si", 0.3333, 0.1667, 0.3868], ["Si", 0.5, 0.5, 0.3868], ["Si", 0.6667, 0.8333, 0.3868], ["Si", 0.5, 1.0, 0.3868], ["Si", 0.6667, 0.3333, 0.3868], ["Si", 0.8333, 0.6667, 0.3868], ["Si", 0.8333, 0.1667, 0.3868], ["C", 0.1667, 0.6667, 0.3727], ["C", 0.3333, 0.0, 0.3727], ["C", 0.1667, 0.1667, 0.3727], ["C", 0.3333, 0.5, 0.3727], ["C", 0.5, 0.8333, 0.3727], ["C", 0.5, 0.3333, 0.3727], ["C", 0.6667, 0.6667, 0.3727], ["C", 0.8333, 0.0, 0.3727], ["C", 0.6667, 0.1667, 0.3727], ["C", 0.8333, 0.5, 0.3727], ["C", 0.0, 0.8333, 0.3727], ["C", 0.0, 0.3333, 0.3727], ["H", 0.1667, 0.6667, 0.3488], ["H", 0.3333, 0.0, 0.3488], ["H", 0.1667, 0.1667, 0.3488], ["H", 0.3333, 0.5, 0.3488], ["H", 0.5, 0.8333, 0.3488], ["H", 0.5, 0.3333, 0.3488], ["H", 0.6667, 0.6667, 0.3488], ["H", 0.8333, 0.0, 0.3488], ["H", 0.6667, 0.1667, 0.3488], ["H", 0.8333, 0.5, 0.3488], ["H", 0.0, 0.8333, 0.3488], ["H", 0.0, 0.3333, 0.3488], ["Si", 0.9998, 0.4997, 0.9999], ["Si", 0.166, 0.8337, 0.0033], ["Si", 0.9983, 0.9986, 0.0004], ["Si", 0.1657, 0.333, 0.9988], ["Si", 0.3317, 0.6687, 0.9986], ["Si", 0.3313, 0.1661, 0.0007], ["Si", 0.5011, 0.4974, 0.0003], ["Si", 0.664, 0.8323, 0.0006], ["Si", 0.4979, 0.999, 0.9991], ["Si", 0.6621, 0.3346, 0.9999], ["Si", 0.8334, 0.6677, 0.0005], ["Si", 0.8338, 0.1659, 0.9992], ["C", 0.1651, 0.6652, 0.0146], ["C", 0.3347, 0.0011, 0.0148], ["C", 0.1646, 0.1666, 0.0138], ["C", 0.3341, 0.5009, 0.0122], ["C", 0.4979, 0.8335, 0.0137], ["C", 0.4974, 0.3315, 0.015], ["C", 0.6659, 0.6658, 0.014], ["C", 0.8324, 1.0, 0.0141], ["C", 0.6659, 0.1676, 0.0121], ["C", 0.8321, 0.4995, 0.0133], ["C", 0.998, 0.8332, 0.015], ["C", 0.9991, 0.333, 0.0137], ["Si", 0.1664, 0.6659, 0.0564], ["Si", 0.3342, 0.0005, 0.0565], ["Si", 0.166, 0.1668, 0.056], ["Si", 0.3335, 0.5002, 0.0554], ["Si", 0.4991, 0.8332, 0.0558], ["Si", 0.4993, 0.3327, 0.0565], ["Si", 0.6664, 0.6664, 0.0561], ["Si", 0.8335, 0.0003, 0.0561], ["Si", 0.6665, 0.1668, 0.0555], ["Si", 0.8331, 0.4997, 0.0559], ["Si", 0.999, 0.8332, 0.0567], ["Si", 0.9998, 0.333, 0.0558], ["C", 0.1667, 0.5, 0.0701], ["C", 0.3333, 0.8333, 0.0701], ["C", 0.1667, 1.0, 0.0701], ["C", 0.3333, 0.3333, 0.0701], ["C", 0.5, 0.6667, 0.0701], ["C", 0.5, 0.1667, 0.0701], ["C", 0.6667, 0.5, 0.0701], ["C", 0.8333, 0.8333, 0.0701], ["C", 0.6667, 1.0, 0.0701], ["C", 0.8333, 0.3333, 0.0701], ["C", 0.0, 0.6667, 0.0701], ["C", 0.0, 0.1667, 0.0701], ["Si", 0.1667, 0.5, 0.1124], ["Si", 0.3333, 0.8333, 0.1124], ["Si", 0.1667, 1.0, 0.1124], ["Si", 0.3333, 0.3333, 0.1124], ["Si", 0.5, 0.6667, 0.1124], ["Si", 0.5, 0.1667, 0.1124], ["Si", 0.6667, 0.5, 0.1124], ["Si", 0.8333, 0.8333, 0.1124], ["Si", 0.6667, 1.0, 0.1124], ["Si", 0.8333, 0.3333, 0.1124], ["Si", 0.0, 0.6667, 0.1124], ["Si", 0.0, 0.1667, 0.1124], ["C", 0.1667, 0.6667, 0.1265], ["C", 0.3333, 0.0, 0.1265], ["C", 0.1667, 0.1667, 0.1265], ["C", 0.3333, 0.5, 0.1265], ["C", 0.5, 0.8333, 0.1265], ["C", 0.5, 0.3333, 0.1265], ["C", 0.6667, 0.6667, 0.1265], ["C", 0.8333, 0.0, 0.1265], ["C", 0.6667, 0.1667, 0.1265], ["C", 0.8333, 0.5, 0.1265], ["C", 0.0, 0.8333, 0.1265], ["C", 0.0, 0.3333, 0.1265], ["Si", 0.1667, 0.6667, 0.1686], ["Si", 0.3333, 0.0, 0.1686], ["Si", 0.1667, 0.1667, 0.1686], ["Si", 0.3333, 0.5, 0.1686], ["Si", 0.5, 0.8333, 0.1686], ["Si", 0.5, 0.3333, 0.1686], ["Si", 0.6667, 0.6667, 0.1686], ["Si", 0.8333, 0.0, 0.1686], ["Si", 0.6667, 0.1667, 0.1686], ["Si", 0.8333, 0.5, 0.1686], ["Si", 0.0, 0.8333, 0.1686], ["Si", 0.0, 0.3333, 0.1686], ["C", 1.0, 0.5, 0.1825], ["C", 0.1667, 0.8333, 0.1825], ["C", 0.0, 0.0, 0.1825], ["C", 0.1667, 0.3333, 0.1825], ["C", 0.3333, 0.6667, 0.1825], ["C", 0.3333, 0.1667, 0.1825], ["C", 0.5, 0.5, 0.1825], ["C", 0.6667, 0.8333, 0.1825], ["C", 0.5, 1.0, 0.1825], ["C", 0.6667, 0.3333, 0.1825], ["C", 0.8333, 0.6667, 0.1825], ["C", 0.8333, 0.1667, 0.1825], ["Si", 1.0, 0.5, 0.2248], ["Si", 0.1667, 0.8333, 0.2248], ["Si", 0.0, 0.0, 0.2248], ["Si", 0.1667, 0.3333, 0.2248], ["Si", 0.3333, 0.6667, 0.2248], ["Si", 0.3333, 0.1667, 0.2248], ["Si", 0.5, 0.5, 0.2248], ["Si", 0.6667, 0.8333, 0.2248], ["Si", 0.5, 1.0, 0.2248], ["Si", 0.6667, 0.3333, 0.2248], ["Si", 0.8333, 0.6667, 0.2248], ["Si", 0.8333, 0.1667, 0.2248], ["C", 0.1667, 0.6667, 0.2388], ["C", 0.3333, 0.0, 0.2388], ["C", 0.1667, 0.1667, 0.2388], ["C", 0.3333, 0.5, 0.2388], ["C", 0.5, 0.8333, 0.2388], ["C", 0.5, 0.3333, 0.2388], ["C", 0.6667, 0.6667, 0.2388], ["C", 0.8333, 0.0, 0.2388], ["C", 0.6667, 0.1667, 0.2388], ["C", 0.8333, 0.5, 0.2388], ["C", 0.0, 0.8333, 0.2388], ["C", 0.0, 0.3333, 0.2388], ["H", 0.1667, 0.6667, 0.2627], ["H", 0.3333, 0.0, 0.2627], ["H", 0.1667, 0.1667, 0.2627], ["H", 0.3333, 0.5, 0.2627], ["H", 0.5, 0.8333, 0.2627], ["H", 0.5, 0.3333, 0.2627], ["H", 0.6667, 0.6667, 0.2627], ["H", 0.8333, 0.0, 0.2627], ["H", 0.6667, 0.1667, 0.2627], ["H", 0.8333, 0.5, 0.2627], ["H", 0.0, 0.8333, 0.2627], ["H", 0.0, 0.3333, 0.2627], ["Sc", 0.099, 0.4465, 0.6764], ["O", 0.7227, 0.309, 0.8509], ["O", 0.1646, 0.8387, 0.9671], ["O", 0.17, 0.295, 0.7382], ["Sc", 0.5059, 0.796, 0.6748], ["O", 0.5781, 0.4202, 0.9184], ["O", 0.9542, 0.146, 0.9107], ["O", 0.8452, 0.1632, 0.9622], ["O", 0.7989, 0.7658, 0.9182], ["O", 0.6455, 0.3471, 0.9632], ["Sc", 0.619, 0.6156, 0.8907], ["B", 0.0934, 0.9258, 0.6609], ["O", 0.4607, 0.8966, 0.8663], ["O", 0.962, 0.3414, 0.8458], ["B", 0.9773, 0.7678, 0.795], ["O", 0.4018, 0.5469, 0.7691], ["B", 0.2524, 0.8587, 0.7815], ["O", 0.154, 0.3392, 0.6486], ["B", 0.2426, 0.6687, 0.7071], ["O", 0.4983, 0.0015, 0.9623], ["O", 0.8515, 0.6772, 0.6472], ["O", 0.8086, 0.7613, 0.7037], ["O", 0.3324, 0.9225, 0.9204], ["B", 0.3383, 0.9037, 0.7277], ["O", 0.3593, 0.3172, 0.6931], ["B", 0.8769, 0.7235, 0.9364], ["O", 0.6677, 0.3494, 0.6464], ["O", 0.3045, 0.8385, 0.7555], ["O", 0.6526, 0.8899, 0.7839], ["O", 0.5706, 0.7669, 0.8842], ["B", 0.388, 0.3255, 0.6631], ["O", 0.7927, 0.4468, 0.6933], ["B", 0.4157, 0.1054, 0.8085], ["O", 0.8914, 0.0317, 0.7629], ["Sc", 0.1184, 0.3048, 0.8439], ["B", 0.6724, 0.6793, 0.7149], ["O", 0.1562, 0.3322, 0.9623], ["O", 0.5505, 0.6656, 0.7011], ["O", 0.9174, 0.6849, 0.8194], ["B", 0.752, 0.0112, 0.768], ["O", 0.0755, 0.0112, 0.903], ["O", 0.3935, 0.2802, 0.7545], ["O", 0.1079, 0.7943, 0.7853], ["B", 0.1747, 0.0703, 0.8289], ["O", 0.7886, 0.6896, 0.8608], ["O", 0.977, 0.3137, 0.7131], ["Sc", 0.0115, 0.3337, 0.9378], ["O", 0.5644, 0.9419, 0.9159], ["O", 0.243, 0.4134, 0.8077], ["O", 0.6902, 0.9896, 0.6899], ["B", 0.0476, 0.2387, 0.7197], ["O", 0.8341, 0.6668, 0.9639], ["B", 0.6832, 0.0845, 0.6674], ["O", 0.3188, 0.6789, 0.9625], ["O", 0.6395, 0.6045, 0.7413], ["Sc", 0.1856, 0.0026, 0.9411], ["O", 0.9964, 0.9885, 0.9632], ["Sc", 0.8169, 0.9694, 0.939], ["Sc", 0.1679, 0.6866, 0.9394], ["B", 0.9681, 0.9624, 0.7668], ["O", 0.7237, 0.1073, 0.7556], ["O", 0.0, 0.7396, 0.9229], ["O", 0.9952, 0.5067, 0.6482], ["O", 0.11, 0.032, 0.7588], ["Sc", 0.9911, 0.8099, 0.88], ["O", 0.1541, 0.8548, 0.6468], ["B", 0.4822, 0.3326, 0.8941], ["O", 0.6293, 0.3181, 0.7434], ["O", 0.4679, 0.4569, 0.6485], ["O", 0.158, 0.9719, 0.8498], ["O", 0.1032, 0.5271, 0.9057], ["B", 0.4644, 0.9562, 0.9338], ["O", 0.2724, 0.5578, 0.7069], ["B", 0.6394, 0.176, 0.838], ["O", 0.018, 0.9876, 0.6464], ["Sc", 0.7604, 0.2598, 0.7272], ["O", 0.2957, 0.1326, 0.8102], ["O", 0.0095, 0.5009, 0.9629], ["O", 0.421, 0.6719, 0.8129], ["Sc", 0.5126, 0.8898, 0.8199], ["O", 0.3245, 0.1602, 0.9644], ["B", 0.8703, 0.3836, 0.8558], ["O", 0.0809, 0.917, 0.6906], ["B", 0.0598, 0.5898, 0.8843], ["O", 0.5438, 0.9986, 0.6495], ["B", 0.3495, 0.5462, 0.7975], ["O", 0.4863, 0.1285, 0.8376], ["O", 0.6783, 0.2013, 0.6842], ["O", 0.3386, 0.1936, 0.6482], ["B", 0.0666, 0.1366, 0.8977], ["O", 0.9219, 0.51, 0.8719], ["Sc", 0.9365, 0.6558, 0.6834], ["O", 0.6795, 0.8272, 0.6479], ["O", 0.1645, 0.2462, 0.8809], ["B", 0.5761, 0.4103, 0.9495], ["B", 0.512, 0.259, 0.7609], ["O", 0.6641, 0.6009, 0.8143], ["O", 0.6809, 0.0849, 0.8279], ["B", 0.7151, 0.3389, 0.6737], ["Sc", 0.854, 0.9476, 0.6801], ["O", 0.3594, 0.8131, 0.7074], ["O", 0.0188, 0.1161, 0.7045], ["O", 0.0838, 0.1222, 0.821], ["O", 0.5162, 0.4817, 0.9637], ["O", 0.815, 0.1457, 0.6487], ["Sc", 0.4016, 0.4768, 0.7258], ["O", 0.3356, 0.6703, 0.6485], ["O", 0.9008, 0.8259, 0.7805], ["O", 0.6679, 0.8379, 0.9647], ["O", 0.1059, 0.6371, 0.7014], ["O", 0.1351, 0.7356, 0.8774], ["B", 0.782, 0.6521, 0.8312], ["Sc", 0.2168, 0.1117, 0.7164], ["Sc", 0.219, 0.2386, 0.7796], ["O", 0.51, 0.1806, 0.7854], ["O", 0.4821, 0.4233, 0.8731], ["O", 0.4129, 0.1861, 0.8952], ["Sc", 0.6199, 0.6847, 0.7807], ["B", 0.5294, 0.8649, 0.8886], ["O", 0.3459, 0.0273, 0.7209], ["Sc", 0.3432, 0.9992, 0.8747], ["O", 0.3506, 0.9345, 0.8041]]}, "definitions": "The barrier for holes is the channel's valence edge less the insulator's, and that for electrons is the insulator's conduction edge less the channel's. By our own rule, the glass's valence edge passes over one filled level for every 20 anions, which in oxides usually puts it 0.2 to 0.7 eV under the highest, and with nitrogen can put it further. Its conduction edge passes over up to as many empty levels that are spread over fewer than ten atoms.", "run_times": ["r²SCAN and HSE06 on the channel's crystal (8 atoms): 8 s on 16 vCPUs (Intel Xeon).", "melt, quench and vibrations of the glass with PET-MAD, 6 runs (120 atoms): 2,357 to 3,299 s each on 4 vCPUs (AMD EPYC).", "r²SCAN relaxation of the glass in the DFT code, 6 runs (120 atoms): 150 to 556 s each on 16 vCPUs (AMD EPYC).", "levels of the glass in the DFT code, once with HSE06 and twice with dielectric-dependent PBE0, 6 runs (120 atoms): 279 to 596 s each on 16 vCPUs (AMD EPYC, Intel Xeon).", "melt and quench of the insulator on the channel with PET-MAD, 10 runs (290 atoms): 1,171 to 2,320 s each on 16 vCPUs (AMD EPYC, Intel Xeon).", "r²SCAN relaxation of the stack in the DFT code, 10 runs (386 atoms): 237 to 563 s each on 16 vCPUs (AMD EPYC, Intel Xeon)."]}